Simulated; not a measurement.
{"material": "amorphous Al₇₀Hf₂₂Si₈ oxynitride with 34% N", "nominal_atomic_percent": {"Al": 29.04, "Hf": 9.13, "N": 19.89, "O": 38.62, "Si": 3.32}, "how_its_cells_were_made": "The learned potential PET-MAD-S 1.6 cooled 6 melts of about 100 atoms (starting temperature 3900 to 4400 K) at 85 to 98 K/ps, with its pressure corrected to DFT's, to 45% of their starting temperature, and then to 300 K in a few ps. VASP, in r²SCAN+rVV10 without spin, then relaxed each glass's atoms and volume at 0 K. Springs kept the hot anions from pairing. So fast a quench leaves more disorder than a real glass has, and the composition may really crystallise or unmix.", "cell": "Number 2 of 6. One cell's values scatter about the glass's.", "atoms_in_the_cell": {"Al": 28, "Hf": 9, "N": 20, "O": 38, "Si": 4}, "structure": {"method": "A learned potential's quench, last relaxed in r²SCAN+rVV10 by our DFT code.", "cubic_cell_side_angstrom": 10.367, "positions_angstrom": {"Al": [[4.53, 2.54, 4.49], [4.29, 7.61, 4.04], [5.02, 0.06, 2.66], [7.62, 9.09, 1.22], [0.67, 0.27, 5.14], [4.45, 8.03, 1.08], [2.75, 6.96, 9.41], [0.43, 10.02, 1.05], [9.13, 2.32, 8.65], [6.35, 3.94, 2.51], [3.21, 1.46, 0.26], [2.43, 8.42, 6.55], [3.82, 4.72, 7.56], [0.68, 4.67, 8.28], [9.2, 4.84, 3.32], [1.28, 10.03, 8.47], [6.62, 1.36, 0.46], [8.33, 5.09, 6.56], [3.2, 4.56, 2.69], [0.02, 6.25, 5.43], [2.15, 1.32, 2.93], [8.81, 10.03, 8.99], [3.91, 9.55, 8.78], [9.48, 9.04, 3.13], [6.87, 6.79, 2.75], [3.88, 0.25, 5.61], [8.56, 8.55, 6.01], [8.77, 2.53, 5.67]], "Hf": [[6.15, 6.86, 9.31], [1.93, 2.96, 5.66], [9.78, 7.3, 9.1], [4.74, 3.94, 10.1], [0.93, 3.26, 0.73], [5.8, 1.67, 8.06], [1.33, 6.79, 2.0], [9.07, 1.7, 2.58], [8.56, 4.89, 0.46]], "N": [[2.97, 6.3, 3.49], [8.19, 1.38, 4.32], [7.66, 5.21, 2.39], [4.22, 5.81, 9.04], [5.3, 0.84, 4.31], [9.71, 3.62, 2.01], [3.93, 5.2, 5.8], [2.91, 2.98, 3.67], [1.32, 1.28, 1.13], [2.55, 8.42, 8.34], [5.05, 1.81, 10.07], [1.58, 7.1, 5.77], [5.78, 6.59, 4.17], [4.1, 8.66, 5.59], [10.02, 3.71, 9.55], [2.79, 7.43, 0.81], [6.98, 9.43, 5.67], [7.66, 1.23, 9.25], [9.04, 10.26, 1.64], [4.89, 10.29, 7.37]], "O": [[9.78, 9.31, 4.86], [8.67, 6.83, 5.7], [2.72, 0.44, 9.27], [10.0, 5.55, 7.18], [8.88, 4.21, 4.96], [6.89, 1.75, 6.35], [8.63, 3.32, 7.28], [6.1, 7.25, 1.13], [4.52, 8.74, 2.71], [3.66, 0.86, 1.93], [9.82, 6.5, 0.68], [6.59, 5.09, 6.44], [2.12, 3.96, 7.51], [7.09, 2.48, 1.77], [4.96, 8.65, 9.86], [1.8, 4.82, 1.66], [4.94, 3.47, 8.04], [10.16, 0.86, 8.5], [2.84, 3.2, 10.31], [10.22, 6.26, 3.58], [2.44, 0.41, 4.52], [7.99, 8.66, 9.92], [6.61, 4.72, 10.2], [1.48, 10.0, 6.65], [0.41, 1.08, 3.52], [1.28, 4.73, 5.07], [4.74, 4.3, 1.81], [3.77, 2.07, 6.07], [0.68, 8.75, 2.33], [5.74, 3.82, 4.25], [0.23, 9.2, 9.81], [7.99, 8.16, 2.72], [1.17, 6.15, 9.11], [6.31, 10.26, 1.45], [0.21, 1.95, 5.88], [8.14, 6.19, 9.02], [9.18, 8.78, 7.67], [6.05, 7.71, 7.53]], "Si": [[5.58, 5.29, 5.2], [6.87, 0.68, 5.08], [5.59, 8.89, 6.53], [2.5, 5.89, 5.08]]}}, "density": {"method": "The volume that VASP's r²SCAN+rVV10 gave after the learned potential's quench.", "known_error": "It was 4% from the measured density (root mean square) in 45 oxide glasses and dense films.", "g_per_cm3": 5.01}, "thermal_conductivity": {"method": "Calculated by the harmonic theory of Allen and Feldman, in r²SCAN+rVV10 without spin, by our plane-wave PAW DFT code. That relaxed the cell's atoms again at its volume, to 0.003 eV/Å, and found its force constants by perturbation theory, at 500 eV and Γ. They were interpolated to 4×4×4 wavevectors, with the long-ranged forces of the Born charges. A mode's diffusivity sums its couplings to the others by the heat flux, and we gave that sum's delta function a Gaussian's standard deviation of 1.5 meV, which is four spacings of the lower half of the modes. The modes have Bose–Einstein statistics, and the structure is frozen at every temperature. Anharmonicity, the long free paths of sound waves, any electrons' heat and a film's interfaces are left out.", "known_error": "It usually reads low, and it failed its check on films. For about 55 bulk oxide glasses at room temperature, it gave a median 0.8 of the measured value, and 0.65 to 1.1 for eight in ten. About a quarter of those were measured as diffusivities, which we multiplied by our own heat capacities. For 19 oxide and nitride films the median was 0.8 too, but that range was 0.5 to 1.6, and it predicted the changes between one laboratory's films no better than assuming none. In–Zn and In–Ga–Zn oxides read 0.45 to 0.75, and no oxide of Hf or Zr could be checked. Other temperatures are nearly unchecked, and the cold values can be much lower still, as Si₃N₄'s was at 100 K.", "at_300_k_w_per_m_k": 1.07, "along_x_y_and_z_at_300_k_w_per_m_k": [1.13, 1.06, 1.03], "by_temperature_w_per_m_k": {"100 K": 0.396, "150 K": 0.635, "200 K": 0.825, "250 K": 0.967, "300 K": 1.07, "400 K": 1.21, "500 K": 1.29, "600 K": 1.34}}, "dielectric_response": {"method": "Perturbation theory in r²SCAN+rVV10 by our DFT code, on a shifted 2×2×2 mesh, with the ions' part from the harmonic modes at Γ. One soft mode can dominate that part in a cell.", "known_error": "These weren't themselves checked against measurements. In 356 oxide cells both constants were a median 2% above those of a method in VASP, whose static constant erred by about 25% against measured oxides. That one was 1.6 to 1.8 times too high for five of nine films with much La or Zr, and only 0.4 to 0.6 of the four highest measured constants, those of Nb₂O₅, SrTa₂O₆, LaLuO₃ and a bismuth borate.", "electronic_dielectric_constant": 3.81, "static_dielectric_constant": 12.2, "mean_born_charges_e": {"Al": 2.79, "Hf": 4.55, "N": -2.48, "O": -2.17, "Si": 3.19}}, "run_times": ["r²SCAN+rVV10 relaxation, perturbation theory with a field and Allen–Feldman sums in our DFT code (99 atoms): 491 s on 16 vCPUs (AMD EPYC)."]}